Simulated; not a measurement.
{"formula": "Mg6Pd2Sn", "space_group": "Immm", "property": "electric field gradients and quadrupole couplings", "method": {"name": "r²SCAN", "program": "our DFT code", "known_error": "In our tests on 74 crystals, 83 quadrupole couplings of various elements lay typically 10% from the measured ones, and within 25% four times in five, though small ones can be far off."}, "notes": ["The gradients are for atoms at rest. Vzz is the tensor's principal value of largest size. A coupling is the size of eQVzz/h, for the isotope's tabulated quadrupole moment Q (Stone, IAEA, INDC(NDS)-0833, 2021). A site's number counts its element's sites in the structure's order.", "Spin–orbit coupling is left out, which can move the gradients at and beside Sn. In our tests it moved some heavy elements' by next to nothing, and Bi's in Bi₂Se₃ by over half."], "caution": "Some of these results are doubtful; see the notes after them.", "structure": {"cell": {"a": 8.509, "b": 8.912, "c": 9.68}, "sites": [["Mg", "8l", 0, 0.1952, 0.1611], ["Mg", "8m", 0.2919, 0, 0.2496], ["Mg", "8n", 0.3178, 0.2936, 0], ["Pd", "4e", 0.1732, 0, 0], ["Pd", "4i", 0, 0, 0.3591], ["Sn", "2b", 0, 0.5, 0.5], ["Sn", "2d", 0.5, 0, 0.5]], "relaxed_in": "r²SCAN", "starting_structure": "a calculated one from the Alexandria database"}, "values": {"sites": {"Mg1": {"Vzz_1e21_V_per_m2": -0.39, "asymmetry": 0.01, "Vzz_axis": "towards a neighbouring Pd", "isotope": "25Mg", "quadrupole_coupling_size_MHz": 1.85, "highest_NQR_line_MHz": 0.556}, "Mg2": {"Vzz_1e21_V_per_m2": 1.39, "asymmetry": 0.09, "Vzz_axis": "along b", "isotope": "25Mg", "quadrupole_coupling_size_MHz": 6.7, "highest_NQR_line_MHz": 2.01}, "Mg3": {"Vzz_1e21_V_per_m2": -1.86, "asymmetry": 0.07, "Vzz_axis": "at 30° to its shortest bond (to Pd)", "isotope": "25Mg", "quadrupole_coupling_size_MHz": 8.94, "highest_NQR_line_MHz": 2.68}, "Pd1": {"Vzz_1e21_V_per_m2": 5.66, "asymmetry": 0.1, "isotope": "105Pd", "quadrupole_coupling_size_MHz": 90.3, "highest_NQR_line_MHz": 27.0}, "Pd2": {"Vzz_1e21_V_per_m2": -0.82, "asymmetry": 0.03, "isotope": "105Pd", "quadrupole_coupling_size_MHz": 13.0, "highest_NQR_line_MHz": 3.91}, "Sn1": {"Vzz_1e21_V_per_m2": 4.1, "asymmetry": 0.79}, "Sn2": {"Vzz_1e21_V_per_m2": 2.76, "asymmetry": 0.24}}}, "ground_state": {"method": "r²SCAN", "program": "our DFT code", "energy_above_hull_meV_per_atom": 58, "magnetic_order": "none"}, "notes_on_the_results": {"notes": ["The gradient at Pd1 and Pd2 is what is left of large parts that cancel. In our repeats of gradients over 0.3 × 10²¹ V/m² that passed our other checks, our DFT code's and VASP's sizes differed by over a quarter at 3 of 36 sites of Pd and 12 of 55 of Pt.", "At Pd1, Pd2, Sn1 and Sn2, a coarser mesh of k-points may change the gradient by up to a quarter, or by 0.04 × 10²¹ V/m² where it is small."]}, "run_times": {"this_property": ["Our DFT code, r²SCAN single point with electric field gradients, 2 runs (18 atoms): 16 s (256 k-points) and 41 s (8×8×8 k-mesh) on 16 vCPUs (Intel Xeon)."]}}